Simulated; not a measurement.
{"series": "MoO2Cl2* → MoOCl2* + O* on Mo(321)", "what_changes": "the layer that covers the face", "about": "These values are gathered from the members' own records, and the series may have further members that aren't given here. A pair of members is compared in the methods that have both. The methods disagree on it if two put it in opposite orders, each by more than any stated margin, and it's otherwise too close to tell if one is within that margin. Signs are counted likewise. A percentage is null where the mean size is within the margin. Agreement between methods doesn't show that they're right.", "quantities": [{"quantity": "the top above the free molecule, in eV", "methods_and_checks": ["Plane-wave PAW DFT. rev-vdW-DF2 made the structures and vibrations, from starts that learned potentials proposed, and r²SCAN+rVV10, optB88-vdW and RPBE are single points on those structures. optB88-vdW is close kin to rev-vdW-DF2, so their agreement shows little. RPBE has no dispersion, so it binds large fragments too weakly, to the slab and to each other. A star marks what is adsorbed. Energies are electronic, with no zero-point energy unless they say so. PET-MAD ran with D3 dispersion. A covered cell keeps its whole layer, and no barrier to getting through that is counted. Against 15 barriers of small molecules on Ru, Rh, Ir and NiAl, derived from measurements (three are those of functionals that match molecular beams, one of them RPBE), the mean absolute error was 0.41 eV (46% of the mean size) in rev-vdW-DF2, 0.50 (55%) in r²SCAN+rVV10, 0.35 (39%) in optB88-vdW and 0.16 (18%) in RPBE. On average rev-vdW-DF2 put the 7 from the gas 0.56 eV (77%) too low, the 5 splittings on the surface 0.29 eV (31%) too low and the 3 recombinations 0.28 eV (22%) too high. In rev-vdW-DF2, 29 differences between them of over 0.2 eV (0.87 on average) were 58% off, and 86% had the right sign. So rev-vdW-DF2 missed our pass mark (0.2 eV and 25%, with differences under 50% off and 85% right in sign). RPBE met it. Trends between faces are barely tested. No measured case had a halogen, a precursor or a large ligand, or was on Mo or a silicide. That check is of clean faces. Among spectators only two values were checked, water's binding among O on Ru and CO's barrier to burning among O on Rh (with 0.44 of a layer, against the measured 0.5), and the mean absolute error was 0.18 eV (20% of the mean size) in rev-vdW-DF2, 0.33 (37%) in r²SCAN+rVV10, 0.18 (21%) in optB88-vdW and 0.27 (30%) in RPBE. These are too few for a pass."], "members": [{"member": "none", "rev-vdW-DF2": -5.89, "r²SCAN+rVV10": -6.57, "optB88-vdW": -5.8, "RPBE": -3.85}, {"member": "Al*, 6 in the cell, or 5.4 a nm²", "note": "Its own record lists doubts.", "rev-vdW-DF2": -4.84, "r²SCAN+rVV10": -5.15, "optB88-vdW": -4.96, "RPBE": -2.78}, {"member": "Si*, 6 in the cell, or 5.4 a nm²", "note": "Its own record lists doubts.", "rev-vdW-DF2": -3.56, "r²SCAN+rVV10": -3.93, "optB88-vdW": -3.53, "RPBE": -1.57}, {"member": "CH3*, 8 in the cell, or 7.2 a nm²", "note": "Its own record lists doubts. ", "rev-vdW-DF2": -3.36, "r²SCAN+rVV10": -3.76, "optB88-vdW": -3.35, "RPBE": -0.54}, {"member": "CO*, 8 in the cell, or 7.2 a nm²", "note": "Its own record lists doubts. ", "r²SCAN+rVV10": -4.27, "optB88-vdW": -4.07, "RPBE": -2.04}, {"member": "Cl*, 8 in the cell, or 7.2 a nm²", "note": "Its own record lists doubts. ", "rev-vdW-DF2": -2.91, "r²SCAN+rVV10": -3.43, "optB88-vdW": -2.65, "RPBE": 0.09}, {"member": "H*, 12 in the cell, or 10.8 a nm²", "note": "Its own record lists doubts. ", "rev-vdW-DF2": -4.05, "r²SCAN+rVV10": -4.53, "optB88-vdW": -3.83, "RPBE": -1.76}, {"member": "O*, 12 in the cell, or 10.8 a nm²", "note": "The Mo–O distance is already 2.76 Å in the minimum before this saddle, which is past what counts as a bond. Its own record lists doubts. ", "rev-vdW-DF2": -1.87, "r²SCAN+rVV10": -2.28, "optB88-vdW": -1.89, "RPBE": 0.13}, {"member": "NH*, 14 in the cell, or 12.6 a nm²", "note": "On the lowest proposed path DFT found no saddle, and its start relaxed straight to the products. Its own record lists doubts. ", "rev-vdW-DF2": -2.78, "r²SCAN+rVV10": -3.3, "optB88-vdW": -2.87, "RPBE": -1.13}, {"member": "B*, 18 in the cell, or 16.2 a nm²", "note": "Its own record lists doubts.", "rev-vdW-DF2": -2.31, "r²SCAN+rVV10": -2.39, "optB88-vdW": -2.32, "RPBE": -0.49}]}]}